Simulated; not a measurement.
{"formula": "RaZnPH", "space_group": "P3m1", "property": "spin–orbit splittings at the band edges", "method": {"name": "r²SCAN with spin–orbit coupling", "program": "dft", "known_error": "In our tests on 11 semiconductors with no atom heavier than tellurium, r²SCAN's split-off energies were typically 5% under the measured ones (in Carrier and Wei, arXiv:cond-mat/0403409), while its gaps are usually too narrow, and its spin splittings have had only one test against measurement (Sakano et al., arXiv:1205.3005)."}, "notes": ["The bands, and so the gap, were made self-consistent with spin–orbit coupling, with no atom moved.", "Coordinates of k are in the reciprocal axes of the conventional cell.", "The remaining notes are on the crystal's structure and ground state.", "Nearly all the compounds of Ra from which the hull is built are copies of like elements' compounds, so a missing competing phase is likelier than usual.", "The gap in r²SCAN is typically 20 to 30% too narrow, by our tests."], "structure": {"cell": {"a": 4.282, "c": 5.24}, "sites": [["Ra", "1a", 0, 0, 0], ["Zn", "1b", "1/3", "2/3", 0.4668], ["P", "1c", "2/3", "1/3", 0.5443], ["H", "1b", "1/3", "2/3", 0.14]], "relaxed_in": "r²SCAN", "starting_structure": "a guess, made by putting other elements into another crystal's structure, with its cell estimated from like compounds, by learned potentials and a fit to DFT's volumes"}, "values": {"r²SCAN_gap_without_the_coupling_eV": 1.69, "r²SCAN_gap_with_the_coupling_eV": 1.68, "valence_top_at": "near k = (0, 0, 0.49)", "conduction_bottom_at": "Γ", "valence_spin_splitting_meV": 0, "valence_spin_splitting_coefficient_α_eV_Å": "under 0.05", "conduction_spin_splitting_meV": 0, "conduction_spin_splitting_coefficient_α_eV_Å": "under 0.05"}, "ground_state": {"method": "r²SCAN", "program": "dft", "energy_above_hull_meV_per_atom": 0, "magnetic_order": "none"}, "notes_on_the_results": {"notes": ["Without the coupling, the valence edge at A has three levels within 63 meV. With it, the second pair of levels there lies 17 meV lower than the first, and the third 87 meV lower. The closest fit to one threefold level has a split-off energy of 46 meV. That doesn't count as a value, since unrelated levels can fit so small an energy by chance.", "Without the coupling, the conduction edge isn't a threefold level that lies clear of the other bands, so it gets no split-off energy.", "Spins at the valence edge: the band's two branches lie within 1 meV of each other. Near A they have no splitting that is linear in k, or one with a coefficient under 0.05 eV Å. The fit gives about 0.010, which is too small to be resolved here.", "Spins at the conduction edge: the band's two branches lie within 1 meV of each other. Near Γ they have no splitting that is linear in k, or one with a coefficient under 0.05 eV Å. The fit gives about 0.029, which is too small to be resolved here."]}, "run_times": {"this_property": ["r²SCAN+SOC single point with band energies (4 atoms, 135 k-points, with a search for the band edges over many further k-points): 29 s on 16 vCPUs (Intel Xeon)."]}}